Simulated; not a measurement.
{"title": "The residual resistivity of NiSi (MnP type) with Ag on sites of Ni, 6.2 for each 100 of all its sites, which is 12% of its Ni sites", "composition, at.%": {"Ni": 43.8, "Si": 50.0, "Ag": 6.2}, "the perfect crystal": "NiSi (MnP type), Pnma (62)", "series": ["The residual resistivity of NiSi (MnP type) with Ag on sites of Ni", "The residual resistivity of NiSi (MnP type) with defects, about 6 for each 100 of all the crystal's sites", "The residual resistivity of silicides with Ag on sites of the other element, about 6 for each 100 of all the crystal's sites"], "method": "The Kubo–Greenwood formula, summed by our own script on the levels and velocities of plane-wave PAW DFT in VASP 6.6.1, in r²SCAN, PBEsol and LDA, all on structures that PBEsol relaxed at 400 eV on 2×2×2 k-points. Each method has one self-consistent run on each cell, on 8 other inequivalent k-points, at 400 eV, with a Gaussian smearing of 0.1 eV and the PBE PAW datasets Si, Ni and Ag. These cells have no spin, since PBEsol, begun with parallel moments, had kept none over 0.15 μB by the end of its relaxation, though its iterations can lose weak ones. A periodic cell conducts perfectly by itself, so each one's conductivity, as a mean over directions, was summed with an added scattering rate η of 0.1 to 0.5 eV (a Lorentzian's half width), and fitted to 1/(ρ + aη) + cη. The result is the cells' mean ρ, and the extrapolation is our own. The atoms are at rest, so it leaves out phonons, as well as grain boundaries, surfaces, spin–orbit coupling and localisation beyond the cell.", "structures found by": "Three supercells of different shapes each had 96 Ni and 96 Si sites. In each, 12 random Ni atoms were replaced by Ag. Each cell was shaken and relaxed on the learned potential PET-MAD, and PBEsol then relaxed its atoms and its cell. The disorder is frozen in, and wasn't annealed. We didn't calculate whether the crystal would hold so much, or would hold it in this form, so a real film may instead have other defects, clusters or a second phase.", "our tests": "We compared about 680 of our results with about 3 defects for each 100 sites, in PBEsol, with the dilute limit by another method and program, which they needn't match exactly. In hosts with ample carriers, about 530 defects with no spin gave a median of 0.99 times that limit, with four fifths between 0.78 and 1.22 times, and all between 0.3 and 2.5. Another 70 weak scatterers, whose limit is under 5 µΩ·cm, gave 0.8 to 2.3 times, and 34 that were run with spin 0.2 to 1.9. In semimetals and other hosts with few carriers, 46 gave 0.1 to 3.3 times. That leaves out the cases that we call unresolved and ten whose guests lay in another place, and no larger amount was compared. The functionals share these errors, so their spread is no bound on them.", "lab check": "This method narrowly passed its lab check on crystals. r²SCAN (or PBEsol, for three with moments) was off by a factor of 1.32 on average, where our limit for passing is 1.35, against the measured residual resistivities of 21 crystals with 2 to 26% of vacancies or solutes. It gave 0.6 to 1.3 times the measured value, but 3.5 times for one nitride whose perfect crystal is unstable. It put in the right order all ten pairs that differ only in amount, and whose measured values differ by over 20%. None had interstitials or exchanged atoms, and none was of NiAl, TiN, Ru, Mo, Rh or Ir.", "doubts": ["Some of these results are doubtful; see the notes after them."], "results": {"r²SCAN": {"the same for the perfect crystal, which should give zero, µΩ·cm": 0.9, "states at the Fermi level, per eV and atom": 0.3, "the perfect crystal's states there": 0.26}}, "the methods' range, as % of their mean": 9, "the resistivity over the number of defects for each 100 of all the sites, µΩ·cm": {"r²SCAN": 1.7}, "each element's rough share of the states at the Fermi level within the atoms' spheres, in r²SCAN, %": {"Ni": 74, "Si": 21, "Ag": 5}, "the first cell": {"vectors, Å": [[-0.002, 6.773, -11.231], [-10.423, -6.773, -5.618], [-10.417, 6.769, 5.612]], "atoms, Å": [["Si", -14.64, 0.82, -5.09], ["Si", -13.96, 2.5, -2.32], ["Si", -11.26, 2.48, -0.6], ["Si", -12.09, 0.82, -3.28], ["Si", -14.78, 0.75, 0.41], ["Si", -14.06, 9.33, -7.79], ["Si", -11.37, 9.3, -6.08], ["Si", -12.02, 7.53, -8.82], ["Si", -14.64, 4.21, -10.75], ["Si", -13.85, 6.0, -7.98], ["Si", -11.44, 5.9, -6.28], ["Si", -12.1, 4.21, -8.93], ["Si", -14.6, 4.23, -5.0], ["Si", -13.97, 5.85, -2.44], ["Si", -11.33, 5.8, -0.6], ["Si", -12.17, 4.12, -3.26], ["Si", -14.79, 4.33, 0.41], ["Si", -3.59, -0.97, -2.41], ["Si", -11.28, 12.57, -6.04], ["Si", -12.11, 4.18, 2.5], ["Si", -14.67, 7.64, -5.11], ["Si", -3.63, 2.67, -8.03], ["Si", -11.34, 9.44, -0.58], ["Si", -12.16, 7.71, -3.41], ["Si", -9.54, -2.41, -5.18], ["Si", -8.75, -0.86, -2.34], ["Si", -6.19, 5.92, -11.67], ["Si", -6.86, -2.43, -3.17], ["Si", -9.51, 0.86, -10.76], ["Si", -8.76, 2.53, -7.97], ["Si", -6.14, 2.54, -6.12], ["Si", -6.9, 0.87, -8.88], ["Si", -9.49, 0.86, -5.16], ["Si", -8.8, 2.4, -2.45], ["Si", -6.08, 2.42, -0.56], ["Si", -6.89, 0.84, -3.28], ["Si", -9.48, 0.82, 0.48], ["Si", -8.71, 9.29, -7.96], ["Si", -6.1, 9.27, -6.11], ["Si", -6.96, 7.51, -8.85], ["Si", -9.5, 4.22, -10.75], ["Si", -8.77, 5.89, -7.93], ["Si", -6.15, 5.93, -6.09], ["Si", -6.92, 4.21, -8.91], ["Si", -9.44, 4.1, -5.26], ["Si", -8.66, 6.06, -2.35], ["Si", -6.03, 6.01, -0.43], ["Si", -6.82, 4.27, -3.47], ["Si", -9.55, 4.09, 0.5], ["Si", -8.71, 5.81, 3.34], ["Si", -16.49, 5.81, -11.65], ["Si", -6.95, 4.3, 2.4], ["Si", -9.46, 7.7, -5.23], ["Si", -8.77, 9.21, -2.46], ["Si", -16.47, 2.39, -5.93], ["Si", -6.81, 7.63, -3.32], ["Si", -9.38, 7.64, 0.25], ["Si", -19.11, 2.68, -2.3], ["Si", -16.36, 2.61, -0.53], ["Si", -17.21, 0.83, -3.41], ["Si", -9.46, 10.97, -5.11], ["Si", -19.22, 6.04, -8.04], ["Si", -16.54, 6.11, -5.95], ["Si", -17.3, 4.21, -9.19], ["Si", -4.41, 0.86, -5.04], ["Si", -3.61, 2.67, -2.41], ["Si", -11.26, -4.11, -6.01], ["Si", -1.92, 0.85, -3.36], ["Si", -4.36, 0.7, 0.53], ["Si", -13.82, 2.55, -13.43], ["Si", -11.35, 2.55, -11.72], ["Si", -12.11, 0.85, -14.51], ["Si", -4.32, 4.25, -10.73], ["Si", -3.56, 5.92, -7.95], ["Si", -11.37, -0.85, -11.7], ["Si", -1.69, 4.22, -8.86], ["Si", -4.31, 4.27, -5.16], ["Si", -13.98, -0.82, -7.95], ["Si", -11.36, -0.8, -6.09], ["Si", -12.16, -2.41, -8.86], ["Si", -14.64, -2.46, -5.24], ["Si", -13.95, -0.88, -2.34], ["Si", -11.34, 5.93, -11.67], ["Si", -12.08, -2.5, -3.25], ["Si", -14.68, 0.83, -10.79], ["Si", -13.85, 2.45, -8.02], ["Si", -11.38, 2.53, -6.11], ["Si", -12.08, 0.84, -8.91], ["Si", -9.71, -5.97, -5.05], ["Si", -8.86, 2.56, -13.38], ["Si", -6.17, 2.53, -11.71], ["Si", -17.22, 7.51, -8.81], ["Si", -9.55, -2.42, -10.72], ["Si", -8.76, -0.8, -7.95], ["Si", -6.17, -0.8, -6.1], ["Si", -17.31, 4.26, -3.28], ["Ni", -15.58, 0.8, -1.78], ["Ni", -13.06, 2.48, -4.57], ["Ni", -10.5, 2.53, -3.91], ["Ni", -12.99, 0.8, -1.08], ["Ni", -15.54, 7.59, -7.35], ["Ni", -10.47, 2.48, 1.79], ["Ni", -12.98, 7.65, -6.64], ["Ni", -13.05, 5.95, -10.17], ["Ni", -10.44, 5.9, -9.46], ["Ni", -12.99, 4.2, -6.69], ["Ni", -15.59, 4.3, -1.8], ["Ni", -13.04, 5.93, -4.6], ["Ni", -13.01, 4.23, -1.1], ["Ni", -5.19, 4.25, -12.94], ["Ni", -13.07, 5.8, 1.04], ["Ni", -13.01, 11.03, -6.61], ["Ni", -5.18, 0.86, -7.38], ["Ni", -13.11, 9.38, -4.6], ["Ni", -10.5, 9.31, -3.88], ["Ni", -10.39, 4.28, -12.96], ["Ni", -7.87, -0.84, -4.55], ["Ni", -5.31, -0.85, -3.86], ["Ni", -7.79, 4.24, -12.25], ["Ni", -10.38, 0.86, -7.38], ["Ni", -7.87, 2.53, -10.19], ["Ni", -5.31, 2.55, -9.5], ["Ni", -7.78, 0.86, -6.67], ["Ni", -10.37, 0.77, -1.77], ["Ni", -7.84, 2.51, -4.59], ["Ni", -5.3, 2.57, -3.88], ["Ni", -7.78, 0.84, -1.06], ["Ni", -10.34, 7.63, -7.37], ["Ni", -7.83, 2.49, 1.08], ["Ni", -7.75, 7.6, -6.68], ["Ni", -10.38, 4.19, -7.41], ["Ni", -7.9, 5.89, -10.17], ["Ni", -5.31, 5.88, -9.43], ["Ni", -7.75, 4.21, -6.7], ["Ni", -10.34, 4.16, -1.8], ["Ni", -7.86, 5.96, -4.6], ["Ni", -5.23, 5.96, -3.88], ["Ni", -10.34, 10.93, -7.34], ["Ni", -7.83, 5.94, 1.04], ["Ni", -15.65, -0.91, -3.86], ["Ni", -7.74, 10.96, -6.62], ["Ni", -10.45, 7.64, -1.8], ["Ni", -7.83, 9.24, -4.63], ["Ni", -15.62, 2.5, -9.53], ["Ni", -7.65, 7.67, -1.09], ["Ni", -10.41, 7.62, 3.95], ["Ni", -18.27, 2.54, -4.53], ["Ni", -15.64, 2.55, -3.81], ["Ni", -10.35, 11.06, -1.79], ["Ni", -18.3, 5.96, -10.18], ["Ni", -15.62, 5.9, -9.48], ["Ni", -5.17, 0.76, -1.78], ["Ni", -2.68, 2.66, -4.57], ["Ni", -5.16, 7.58, -7.36], ["Ni", -13.03, -4.18, -4.51], ["Ni", -10.47, -4.17, -3.81], ["Ni", -12.96, 0.8, -12.28], ["Ni", -5.22, 4.25, -7.37], ["Ni", -2.64, 5.89, -10.14], ["Ni", -10.52, -0.91, -15.07], ["Ni", -2.6, 4.26, -6.68], ["Ni", -5.19, 4.27, -1.78], ["Ni", -13.09, -0.83, -10.2], ["Ni", -10.49, -0.8, -9.46], ["Ni", -12.95, -2.53, -6.68], ["Ni", -15.57, 4.22, -12.96], ["Ni", -13.04, -0.85, -4.56], ["Ni", -10.47, -0.81, -3.85], ["Ni", -12.94, 4.28, -12.25], ["Ni", -15.53, 0.88, -7.38], ["Ni", -13.05, 2.51, -10.21], ["Ni", -10.46, 2.54, -9.49], ["Ni", -12.97, 0.83, -6.67], ["Ni", -10.42, 0.84, -12.98], ["Ni", -15.67, 2.54, 1.76], ["Ni", -7.8, 0.84, -12.27], ["Ni", -10.39, -2.46, -7.37], ["Ni", -7.88, -0.8, -10.14], ["Ni", -15.7, 5.96, -3.85], ["Ni", -7.76, -2.46, -6.66], ["Ag", -13.09, 2.51, 1.0], ["Ag", -15.57, 4.22, -7.41], ["Ag", -10.48, 5.87, -3.88], ["Ag", -10.49, 6.0, 1.78], ["Ag", -13.02, 7.63, -1.0], ["Ag", -5.23, 2.57, 1.83], ["Ag", -7.73, 4.2, -1.05], ["Ag", -18.17, 0.84, -1.0], ["Ag", -18.16, 4.22, -6.67], ["Ag", -10.52, -4.3, -9.42], ["Ag", -2.55, 0.87, -0.99], ["Ag", -7.86, -4.2, -4.54]]}, "notes_on_the_results": {"doubts": ["In r²SCAN, PBEsol and LDA a higher range of η moves the value by over 20%.", "The perfect crystal should give zero, but gives 0.95 µΩ·cm in PBEsol and 0.94 µΩ·cm in LDA, as the fit can take low transitions between a crystal's own bands for scattering. This value may be too high by about as much."]}, "run_times": ["relaxations with the learned potential PET-MAD, and not DFT, 4 runs (192 atoms): 35 to 1,453 s each on 4 vCPUs (AMD EPYC).", "PBEsol test for moments, in VASP, 4 runs (192 atoms): 892 to 1,713 s each on 32 vCPUs (AMD EPYC).", "PBEsol relaxation, in VASP, 4 runs (192 atoms): 1,299 to 2,827 s each on 32 vCPUs (AMD EPYC, Intel Xeon).", "r²SCAN single point with optical matrix elements, in VASP, 6 runs (192 atoms): 1,381 to 2,414 s each on 32 vCPUs (AMD EPYC, Intel Xeon).", "PBEsol single point with optical matrix elements, in VASP, 6 runs (192 atoms): 1,241 to 2,088 s each on 32 vCPUs (AMD EPYC).", "LDA single point with optical matrix elements, in VASP, 6 runs (192 atoms): 884 to 1,738 s each on 32 vCPUs (AMD EPYC, Intel Xeon)."]}